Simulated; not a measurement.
{"formula": "BaTiF6", "space_group": "R-3m", "property": "point defect", "of": {"defect": "Ga on Ti's site"}, "method": {"name": "r²SCAN supercell at one k-point, searched from several starting structures in PBEsol, corrected for its size, and set against HSE06's band edges", "program": "VASP 6.6.1, with our DFT code for the band edges and the permittivity, and pydefect 0.10.1 for the correction", "known_error": "Twenty-four acceptors' levels were 0.26 eV from measured ones on average, and mostly too deep, and localised holes were up to 0.8 eV too deep; formation energies were 0.5 eV off for Schottky and Frenkel pairs, nearly all in halides, and a like calculation of neutral oxygen vacancies was 0.8 eV off."}, "notes": ["Charges from +1 to −1 were calculated, in a supercell of 64 atoms whose images lie 9.8 Å apart. There, at one mean-value k-point, away from Γ, VASP relaxed nine defect structures with PBEsol, and then, with r²SCAN, the best at each charge that the defect held. A relaxation stops, often at its first step in the second functional, once it is predicted to gain under 4 meV more in the first or 8 meV in the second, and that gain is counted. One that runs out of steps may have up to 50 meV left. The size correction (after Kumagai and Oba) uses a static permittivity of 9.7 to 12.2 by axis.", "No charge more negative than −1 was calculated, so any level at which this Ga takes electrons into its own s shell is missing. Only the nearest neighbours are listed, so longer bonds may be left out. HSE06 often makes so wide a gap too narrow, by a few tenths of an eV or, in the widest, by over 2 eV, so levels may lie further from one edge or both than is given, and one just inside the true gap may be missed. The edges' error also passes into the formation energies of charged states, and of those with a shallow or localised carrier.", "The remaining notes are on the crystal's structure and ground state.", "The gap of a halide in r²SCAN is typically 25 to 35% too narrow, by our tests."], "caution": "Some of these results are doubtful; see the notes after them.", "values": {"host_band_gap_eV": 6.71, "stable_charges": [0, -1], "further_charges_may_be_stable": true, "transition_levels": [{"charges": "0/-1", "above_valence_band_eV": 2.62, "below_conduction_band_eV": 4.1, "kind": "hole localised at the defect"}], "formation_energy_with_fermi_level_at_valence_band_top_eV": {"0": 0.72, "-1": 3.33}, "formation_energy_with_fermi_level_in_mid_gap_eV": -0.02, "growth_for_these_energies": {"favours_the_defect": "most", "chemical_potentials_from_elements_at_0_K_eV": {"Ga": -8.88, "Ti": -14.87}, "in_equilibrium_with": ["F₂ gas at 1000 K and 1 bar", "solid BaGaF₅ from the Materials Project"]}, "unpaired_electrons": {"0": 1, "-1": 0}, "capture_of_a_carrier": {"charge_before": 0, "captures": "electron", "zero_phonon_line_eV": 4.1, "relaxation_energy_eV": 2.47, "mean_phonon_energy_meV": 50, "huang_rhys_factor": 49.1, "classical_barrier_to_nonradiative_capture_eV": 0.27, "emission_peak_if_radiative_eV": 1.63, "emission_width_at_300_K_eV": 0.96}}, "structure": {"cell": {"a": 7.408, "c": 7.224}, "sites": [["Ba", "3a", 0, 0, 0], ["Ti", "3b", 0, 0, 0.5], ["F", "18h", 0.1163, 0.8837, 0.6562]], "relaxed_in": "r²SCAN", "starting_structure": "a calculated one from the Materials Project"}, "ground_state": {"method": "r²SCAN", "program": "our DFT code", "energy_above_hull_meV_per_atom": 0, "magnetic_order": "none"}, "notes_on_the_results": {"notes": ["Aligned by the mean electrostatic potential, HSE06's valence-band top lies 1.05 eV below r²SCAN's, and its conduction-band bottom 0.65 eV above r²SCAN's, whose gap is 5.01 eV with the supercell's settings. Unless it is said below, a deep level stays put while those edges move, so its depth changes by that edge's shift.", "At the level (0/−1) the hole is localised on a pair of F that were 2.62 Å apart. Its energy is taken from the orbital that it empties, in the distorted cell with that orbital filled, since r²SCAN would spread it out, and moves with the valence-band top from r²SCAN to HSE06. It isn't known whether the defect can turn positive, since no starting structure put a second hole into the first one's distortion.", "At a charge of −1, it has 6 F at 1.90 Å, where Ti had 6 F at 1.87 Å. At a charge of 0 the defect has the localised hole. It is shared by two F, which close from 2.62 to 2.02 Å and hold 49% of its orbital each.", "At a charge of 0 the defect can capture an electron from the conduction-band bottom, which frees 4.10 eV. The atoms then move, by 4.7 amu^½ Å in mass-weighted distance, and give 2.47 eV to phonons, so the emission peaks at 1.63 eV. Of that relaxation, 0.63 eV is the correction for the cell's size, mostly for the ions' polarisation beyond it. The motion and its forces are only those within the cell. By the forces that set off that motion, the phonons' mean energy is 50 meV, and so the Huang–Rhys factor is 49. That makes the band 0.83 eV wide at half its height in the cold, and 0.96 eV at 300 K. The two states' parabolas cross 0.27 eV up, which is the classical barrier to capture without light. Any error in HSE06's gap passes into these energies. Stiff modes rule the phonons' mean energy, so the Huang–Rhys factor is a lower bound. The electron is taken from its band's edge, though by this method it first traps itself in this crystal, by 1.36 eV, which would lower the zero-phonon line by as much. In our tests in GaN, this method's emission peaks were 0.15 to 0.9 eV too low.", "By this method a hole also traps itself in the perfect crystal, by 1.45 eV, so no more than the rest of its depth binds it to the defect.", "With the Fermi level at the valence-band top, the formation energy is 1.88 eV at a charge of +1. By these runs that charge is never stable, and in a larger cell the defect may not keep it.", "F₂ is taken as no richer than at 1000 K and 1 bar, and all else is at 0 K. With the Fermi level less than 3.38 eV below the conduction-band bottom its energy is below zero, so it would form until it had pushed the Fermi level back."]}, "run_times": {"this_property": ["Our DFT code, r²SCAN single point (8 atoms, 100 k-points): 6 s on 4 vCPUs (AMD EPYC).", "Our DFT code, HSE06 single point with band energies (8 atoms, 54 k-points, bands at 1 k-point): 15 s on 16 vCPUs (AMD EPYC).", "Our DFT code, r²SCAN single point with band energies (8 atoms, 160 k-points, bands at 4 k-points): 6 s on 4 vCPUs (AMD EPYC).", "Our DFT code, r²SCAN DFPT Γ-point phonons, permittivity and Born charges with their ground state (8 atoms, 100 k-points, further k-points of its own for the field's response): 16 s on 16 vCPUs (AMD EPYC).", "pydefect, finite-size charge corrections, 15 runs: 2 to 4 s each on 4 vCPUs (AMD EPYC), summing to 46 s.", "Its runs, timed or not, include those on the perfect crystal, and any on an element, but not those behind its hull of competing phases."]}}